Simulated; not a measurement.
{"formula": "Ru3RhAl4", "space_group": "P4/mmm", "property": "electric field gradients and quadrupole couplings", "method": {"name": "r²SCAN", "program": "dft", "known_error": "In our tests on 74 crystals, 83 quadrupole couplings of various elements lay typically 10% from the measured ones, and within 25% four times in five, though small ones can be far off."}, "notes": ["The gradients are for atoms at rest. Vzz is the tensor's principal value of largest size. A coupling is the size of eQVzz/h, for the isotope's tabulated quadrupole moment Q (Stone, IAEA, INDC(NDS)-0833, 2021). A site's number counts its element's sites in the structure's order."], "caution": "The crystal's structure or ground state is in some doubt; see the notes after the results.", "values": {"sites": {"Ru1": {"Vzz_1e21_V_per_m2": null}, "Ru2": {"Vzz_1e21_V_per_m2": 1.35, "asymmetry": 0.0, "isotope": "101Ru", "quadrupole_coupling_size_MHz": 15.0, "highest_NQR_line_MHz": 4.49}, "Rh": {"Vzz_1e21_V_per_m2": -2.11, "asymmetry": 0.0}, "Al1": {"Vzz_1e21_V_per_m2": 0.0}, "Al2": {"Vzz_1e21_V_per_m2": 0.09, "asymmetry": 0.0, "Vzz_axis": "along c", "isotope": "27Al", "quadrupole_coupling_size_MHz": 0.315, "highest_NQR_line_MHz": 0.095}}}, "structure": {"cell": {"a": 2.978, "c": 11.944}, "sites": [["Ru", "1a", 0, 0, 0], ["Ru", "2g", 0, 0, 0.2499], ["Rh", "1b", 0, 0, 0.5], ["Al", "2h", 0.5, 0.5, 0.1247], ["Al", "2h", 0.5, 0.5, 0.3719]], "relaxed_in": "r²SCAN", "starting_structure": "a calculated one from the Alexandria database"}, "ground_state": {"method": "r²SCAN", "program": "dft", "energy_above_hull_meV_per_atom": 9, "magnetic_order": "none"}, "notes_on_the_results": {"notes": ["In 10²¹ V/m², Vzz comes out as −0.09 (asymmetry 0.00) at Ru1. That isn't given as a value, since it changes much with the k-points.", "By Löwdin's projections, Al2's p orbital along the axis of Vzz holds 0.71 electrons, and the two across it 0.71 each on average. These counts move charge from anions to cations, so they compare only between sites with like neighbours, and to about 0.03 electron. In our tests an imbalance of under 0.2 electron followed the gradient poorly.", "At Al1, Vzz is under 0.005 in size, and is counted as zero.", "At Ru2 and Rh, a coarser mesh of k-points may change the gradient by up to a quarter, or by 0.04 × 10²¹ V/m² where it is small.", "The remaining notes are on the crystal's structure and ground state.", "Another structure of this formula, one built by analogy with a form of RhIr₃Al₄, in space group I4/mmm, lies 7 meV per atom below the crystal."]}, "run_times": {"this_property": ["r²SCAN single point with electric field gradients (8 atoms, 3,610 k-points): 10 s on 16 vCPUs (AMD EPYC).", "r²SCAN single point with electric field gradients (8 atoms, 1,734 k-points): 19 s on 4 vCPUs (AMD EPYC).", "r²SCAN single point (8 atoms, 864 k-points): 16 s on 4 vCPUs (AMD EPYC).", "Together these used 5.0 vCPU-minutes."]}}